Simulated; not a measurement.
{"formula": "Ca3SiO5", "space_group": "R3m", "property": "point defect", "of": {"defect": "As on Si's site", "site": ["Si", "3a", 0, 0, 0.4379]}, "method": {"name": "HSE06 supercell at one k-point, with the atoms held where r²SCAN left them after a search in PBEsol, and corrected for its size", "program": "VASP 6.6.1, with our DFT code for the band gap and the permittivities, and pydefect 0.10.1 for the correction", "known_error": "Twenty donors' levels were 0.13 eV from measured ones on average, but the eight deeper than 0.1 eV were 0.3 off and the worst 1.2."}, "notes": ["Only the nearest neighbours are listed, so longer bonds may be left out.", "The remaining notes are on the crystal's structure and ground state.", "The gap in r²SCAN is typically 20 to 30% too narrow, by our tests."], "caution": "Some of these results are doubtful; see the notes after them.", "structure": {"cell": {"a": 7.118, "c": 25.142}, "sites": [["Ca", "9b", 0.1505, 0.8495, 0], ["Ca", "9b", 0.1663, 0.8337, 0.7769], ["Ca", "9b", 0.1828, 0.8172, 0.5547], ["Si", "3a", 0, 0, 0.2239], ["Si", "3a", 0, 0, 0.4379], ["Si", "3a", 0, 0, 0.6587], ["O", "3a", 0, 0, 0.059], ["O", "3a", 0, 0, 0.1595], ["O", "3a", 0, 0, 0.3721], ["O", "3a", 0, 0, 0.5928], ["O", "3a", 0, 0, 0.8294], ["O", "3a", 0, 0, 0.945], ["O", "9b", 0.1239, 0.8761, 0.6815], ["O", "9b", 0.125, 0.875, 0.4599], ["O", "9b", 0.208, 0.792, 0.9109]], "relaxed_in": "r²SCAN", "starting_structure": "a calculated one from the Materials Project"}, "values": {"host_band_gap_eV": 4.82, "stable_charges": [1, -1, -3], "further_charges_may_be_stable": true, "transition_levels": [{"charges": "+1/-1", "above_valence_band_eV": 3.12, "below_conduction_band_eV": 1.7}, {"charges": "-1/-3", "above_valence_band_eV": 4.52, "below_conduction_band_eV": 0.3}]}, "ground_state": {"method": "r²SCAN", "program": "our DFT code", "energy_above_hull_meV_per_atom": 52, "magnetic_order": "none"}, "notes_on_the_results": {"notes": ["The perfect crystal gains by a distortion that a defect or a carrier set off in another calculation, so it is probably unstable at 0 K, and these numbers are for the undistorted form.", "Charges from +1 to −3 were calculated, in a supercell of 108 atoms whose images lie 11.7 Å apart. There, at one mean-value k-point, away from Γ, VASP relaxed 20 defect structures with PBEsol, and then, with r²SCAN, the best at each charge that the defect held. A relaxation stops, often at its first step in the second functional, once it is predicted to gain under 4 meV more in the first or 8 meV in the second, and that gain is counted. One that runs out of steps may have up to 50 meV left. The size correction (after Kumagai and Oba) uses a static permittivity of 8.9 to 10.8 by axis. Of three sites it is on the one that is lowest at a charge of +1, by 0.12 and 0.12 eV in PBEsol. Its other charges were started only there, and on another site its levels may differ.", "VASP then ran HSE06 on five of the defect's structures and on the perfect cell, with the atoms held. Those are the states that were stable in r²SCAN or might become so, and the hybrid hasn't tested any other charge. The valence-band top is the perfect cell's highest level, moved by r²SCAN's step from its k-point to the true top, and the gap of 4.8 eV is HSE06's by our DFT code.", "As the Fermi level rises through the gap, the defect's charge goes from +1 to −1, then −3. (+1/−1) lies 3.12 eV above the valence-band top and 1.70 eV below the conduction-band bottom. It takes more than one electron at once (negative U), and there the charge 0 lies 0.65 eV higher. (−1/−3) lies 4.52 eV above the valence-band top and 0.30 eV below the conduction-band bottom. It takes more than one electron at once, but there the charge −2 lies 0.04 eV higher, so near that a negative U isn't shown.", "Counting from the valence-band top, the study from r²SCAN's energies, in the same gap, has (+1/−1) at 3.00 eV; (−1/−2) at 4.38 eV; (−2/−3) at 4.41 eV.", "At a charge of +1, it has 4 O at 1.69 Å, where Si had 4 O at 1.64 Å. At a charge of −1, it has 3 O at 1.75 Å, where Si had 4 O at 1.64 Å (of which 1 O is now 3.20 Å away), and one O atom has moved 1.7 Å away from the defect's site. At a charge of −3, it has 2 O at 1.80 Å, where Si had 4 O at 1.64 Å (of which 2 O are now 2.88 to 4.16 Å away), and lies 0.7 Å off the site, and 2 O atoms have moved 1.6 to 1.9 Å off their sites.", "That near the conduction-band bottom, and at so high a charge, (−1/−3) may not lie in the gap at all, given the error of the correction for the cell's size.", "HSE06 often makes so wide a gap too narrow, by a few tenths of an eV or, in the widest, by over 2 eV, so levels may lie further from one edge or both than is given, and one just inside the true gap may be missed.", "The remaining notes are on the crystal's structure and ground state.", "Another structure of this formula, one from the Materials Project in space group P-1, lies 36 meV per atom below the crystal."]}, "run_times": {"this_property": ["Our DFT code, r²SCAN single point (27 atoms, 25 k-points): 12 s on 4 vCPUs (AMD EPYC).", "Our DFT code, HSE06 single point (27 atoms, 16 k-points): 40 s on 16 vCPUs (AMD EPYC).", "Our DFT code, r²SCAN single point with band energies (27 atoms, 4×4×4 k-mesh, bands at 4 k-points): 22 s on 4 vCPUs (AMD EPYC).", "Our DFT code, r²SCAN DFPT Γ-point phonons, permittivity and Born charges with their ground state (27 atoms, 25 k-points, further k-points of its own for the field's response): 68 s on 16 vCPUs (AMD EPYC).", "pydefect, finite-size charge corrections, 25 runs: 2 to 4 s each on 4 vCPUs, summing to 68 s.", "Its runs, timed or not, include those on the perfect crystal, and the semilocal search for the defect's structures."]}}